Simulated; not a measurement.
{"material": "amorphous HfSiO₄", "defect": "interstitial H", "method": "These results are calculated by density functional theory, in the hybrid HSE06 unless a key names another functional. The film is modelled by 6 periodic cells, with no surface, which were chosen from 8 for a low energy, a wide gap and few dangling bonds. First the learned potential PET-MAD-S 1.6 quenched them from the melt at about 70 K/ps, with springs to keep hot anions from pairing. r²SCAN then aged each by keeping whichever of over 100 local disturbances lowered it, and r²SCAN+rVV10 relaxed it to zero stress. Plain r²SCAN then relaxed its atoms once more. Each site is a random hollow of a cell. The film only relaxes about the defect, and isn't melted or annealed with it, so an impurity that was there during growth may be bonded otherwise. The search can move the defect by a bond or more, and to another place at each charge. Our plane-wave PAW DFT code relaxed each charge at fixed volume and spin, first in r²SCAN (500 eV) from distorted starts and from the neighbouring charges' structures, and then in HSE06 (450 eV) from the best of those, at Γ. Spin–orbit coupling and zero-point motion are left out. Charged cells have Kumagai and Oba's correction, and vertical levels that of Gake et al., both in our own code, with the film's dielectric constants from perturbation theory in r²SCAN, at Γ in one to three of its cells.", "known_error": "In our tests, mostly on vacancies, H and main-group guests in oxides and nitrides, a site's thermodynamic level in HSE06 moved by 0.05 eV in VASP at the same structures (root mean square), by 0.2 in a cell four times as large, and by 0.2 with 60% more starts, which moved a mean of six sites by 0.1. Most hardly moved, and a few by 1 eV or more. Those starts moved HSE06's vertical levels by 0.4 eV, and formation energies in both HSE06 and r²SCAN by 0.2, apart from two sites in Si₃N₄. Where we compared them, HSE06's gaps of such cells lay from about 1.5 eV under measured ones (SiO₂ and AlN) to about 1 over (Nb₂O₅), so whether a level near an edge is in a real film's gap isn't settled.", "check_against_measurements": "In HSE06, eleven vertical levels in amorphous oxides were 0.9 eV from measured absorption, photoemission and detrapping energies (root mean square), which misses our bar of 0.6, though an absorption also has the attraction that these leave out. The error in a change was 1.2 eV, against 2.1 for predicting none. HSE06's thermodynamic levels in two silicate glasses failed against redox potentials in melts: under 80% of pairs were in order, and changes were worse than predicting none. A melt compensates each charge and these cells don't, and the errors follow the defect's charge, by about 1 eV for each unit.", "definitions": "A level is the Fermi level at which two relaxed charges are equal in energy, whatever barrier lies between them. A vertical level keeps the atoms of its first charge, and has no attraction between electron and hole. Each method's edges are its own highest filled and lowest empty levels of the same cell with nothing added. They can be tail states, and they and the film's own traps can lie on the miscoordinated atoms that a fast quench leaves. U is the level at which a charge gains an electron less that at which it loses one. It is given only at sites where every carrier is on or beside the defect, so its mean needn't be the difference of the mean levels. A carrier counts as spread if under about half of it lies in a sphere of 15 atoms' volume. So small a cell can't hold a shallow, hydrogen-like state. A state with no unpaired electron is spin-restricted. Each method has its own state of each charge, which is the lowest that it found, except that one with a spread carrier has to be 0.7 eV lower to count, and one with a carrier trapped elsewhere 0.5 eV. Charges that weren't tried can be lower, as the film itself can trap further carriers. A bond is any contact within 0.45 Å of the covalent radii's sum that no third atom bridges at over 80°. Formation energies have the Fermi level at the method's own valence edge, and exchange atoms with H₂ molecules. They leave out what the glass itself gained, where undoing the defect shows a gain. An atom's spin or share is that in its Voronoi cell.", "charges_tried": ["+1", "0", "−1"], "site": "1 of 12", "place_angstrom": [4.86, 5.77, 0.97], "the_host_cells_atoms_by_number_of_bonds_in_r2scan": {"Hf": {"5": 2, "6": 12, "7": 2, "8": 2}, "O": {"2": 36, "3": 31, "4": 5}, "Si": {"4": 17, "5": 1}}, "structure_before_relaxing_made_from_the_r2scan_host": {"lattice_angstrom": [[11.572, 0.355, 0.356], [0.357, 11.033, -0.283], [0.352, -0.285, 11.253]], "positions_angstrom": {"Hf1": [3.25, 3.2, 6.67], "Hf2": [8.77, 5.44, 6.01], "Hf3": [0.59, 6.2, 6.61], "Hf4": [2.67, 8.62, 6.15], "Hf5": [2.84, 6.57, 9.41], "Hf6": [0.67, 9.71, -0.12], "Hf7": [3.5, 2.41, 3.36], "Hf8": [0.32, 1.63, 1.77], "Hf9": [6.57, 3.13, 6.55], "Hf10": [3.47, 0.75, 0.31], "Hf11": [0.49, 3.52, 4.79], "Hf12": [5.27, 6.72, 6.67], "Hf13": [10.59, 7.65, 10.1], "Hf14": [1.68, 0.74, 9.2], "Hf15": [11.48, 4.37, 10.07], "Hf16": [1.31, 0.48, 5.88], "Hf17": [6.05, 4.79, 9.26], "Hf18": [9.54, 1.51, 6.75], "O19": [0.95, 11.45, 3.17], "O20": [2.25, 2.2, 5.0], "O21": [1.36, 9.3, 1.7], "O22": [9.23, 7.22, 6.86], "O23": [10.44, 0.63, 1.52], "O24": [2.72, 4.37, 1.02], "O25": [3.57, 7.61, -0.39], "O26": [12.03, 2.6, 9.55], "O27": [6.79, 7.86, 6.3], "O28": [2.51, 6.87, 7.48], "O29": [1.27, 7.74, 10.05], "O30": [8.77, 8.81, 4.76], "O31": [7.35, 1.3, 6.93], "O32": [4.82, 6.25, 8.56], "O33": [0.79, 5.78, 1.98], "O34": [4.19, 7.6, 5.08], "O35": [7.98, 6.93, 1.69], "O36": [8.7, 7.55, 10.51], "O37": [-0.24, 2.93, 3.08], "O38": [8.14, 6.01, 4.29], "O39": [10.87, 5.4, 5.78], "O40": [4.35, 8.7, 7.47], "O41": [11.38, 2.32, 6.17], "O42": [5.96, 10.83, 7.88], "O43": [2.33, 1.64, 7.45], "O44": [4.88, 3.63, 7.69], "O45": [1.59, -0.82, 7.57], "O46": [10.54, 9.04, 8.75], "O47": [7.94, 2.31, 10.97], "O48": [0.63, 8.27, 6.69], "O49": [7.37, 4.51, 2.29], "O50": [1.61, 0.21, 11.35], "O51": [9.88, 5.38, 2.55], "O52": [4.13, 5.16, 5.46], "O53": [1.75, 9.58, 4.54], "O54": [8.53, -0.8, 2.84], "O55": [9.13, 0.39, 5.13], "O56": [3.86, 10.68, 9.33], "O57": [8.26, 9.83, 7.06], "O58": [7.31, 3.33, 8.68], "O59": [2.26, 4.65, 9.83], "O60": [8.8, 3.46, 6.42], "O61": [4.78, 4.02, 10.45], "O62": [3.35, 6.24, 2.9], "O63": [3.01, 2.12, 10.37], "O64": [1.59, 4.37, 6.51], "O65": [11.44, 6.11, 8.83], "O66": [4.05, 9.95, 0.64], "O67": [9.31, 1.62, 8.73], "O68": [11.15, 5.99, 11.46], "O69": [11.04, 9.53, 3.81], "O70": [12.18, 10.65, 9.55], "O71": [4.76, 1.98, 5.74], "O72": [7.08, 1.96, 2.25], "O73": [11.33, 11.1, 6.94], "O74": [7.05, 5.64, 10.69], "O75": [2.15, 4.15, 3.54], "O76": [9.59, 4.01, 9.84], "O77": [5.38, 1.24, 0.36], "O78": [3.33, -0.32, 5.83], "O79": [6.33, 10.63, 5.29], "O80": [10.3, 9.41, 0.4], "O81": [6.86, 3.3, 4.59], "O82": [6.02, 8.14, 0.68], "O83": [4.99, 3.48, 2.77], "O84": [5.7, 8.91, 9.7], "O85": [4.37, 0.65, 3.6], "O86": [2.46, 1.77, 1.84], "O87": [7.9, 0.17, 0.53], "O88": [1.85, 6.72, 5.0], "O89": [11.48, 3.96, 0.87], "O90": [6.81, 5.27, 6.91], "Si91": [6.59, 3.31, 3.01], "Si92": [7.07, 10.86, 6.71], "Si93": [3.26, 3.67, 10.72], "Si94": [2.26, 5.2, 2.3], "Si95": [9.12, -0.37, 1.41], "Si96": [0.91, 9.81, 3.16], "Si97": [11.12, 5.43, 1.56], "Si98": [4.96, 9.76, 8.54], "Si99": [8.31, 8.41, 6.26], "Si100": [9.52, 10.05, 4.04], "Si101": [4.74, 8.7, -0.11], "Si102": [7.26, 7.19, 0.26], "Si103": [11.75, 9.94, 8.05], "Si104": [6.94, 1.49, 0.7], "Si105": [8.58, 2.77, 9.56], "Si106": [3.35, 6.29, 4.53], "Si107": [4.61, 0.39, 5.17], "Si108": [8.31, 5.74, 2.7], "H109": [4.86, 5.77, 0.97]}}, "gap_in_hse06_ev": 5.88, "gap_in_r2scan_ev": 4.72, "levels": [{"charges": "+1/0", "above_valence_edge_in_hse06_ev": 4.94, "below_conduction_edge_in_hse06_ev": 0.94, "above_valence_edge_in_r2scan_ev": 4.07, "notes_on_hse06": ["Here a carrier lies mainly on the film's atoms beyond the defect's first neighbours at charge 0, in a trap that the film has anyway or that the defect made."]}, {"charges": "0/−1", "above_valence_edge_in_hse06_ev": 3.23, "below_conduction_edge_in_hse06_ev": 2.65, "above_valence_edge_in_r2scan_ev": 2.26, "notes_on_hse06": ["Here a carrier lies mainly on the film's atoms beyond the defect's first neighbours at charge 0, in a trap that the film has anyway or that the defect made."]}, {"charges": "+1/−1", "above_valence_edge_in_hse06_ev": 4.08, "below_conduction_edge_in_hse06_ev": 1.8, "above_valence_edge_in_r2scan_ev": 3.17}], "states_in_hse06": [{"charge": "+1", "unpaired_electrons": 0, "carriers": "on or beside the defect", "lowest_of_the_charges_tried_at_fermi_levels": "below 4.08 eV", "formation_energy_in_hse06_ev": -3.39, "formation_energy_in_r2scan_ev": -2.48, "correction_included_in_hse06_ev": 0.22, "bonds_of_the_added_H": "O at 0.98 Å", "unpaired_electrons_tried_in_either_method": [0], "starts": {"HSE06": 1, "r²SCAN": 17}, "largest_force_ev_per_angstrom": 0.029, "relaxed_positions_of_atoms_that_moved_over_0.15_angstrom": {"O36": [8.65, 7.37, 10.42], "O49": [7.27, 4.62, 2.24], "O74": [7.07, 5.41, 10.98], "H109": [6.67, 5.04, 0.45]}}, {"charge": "0", "unpaired_electrons": 1, "carriers": "some trapped elsewhere in the film", "formation_energy_in_hse06_ev": 1.55, "formation_energy_in_r2scan_ev": 1.59, "bonds_of_the_added_H": "O at 0.98 Å", "atoms_with_most_spin": [{"atom": "Hf1", "spin": 0.44, "from_the_added_atom_angstrom": 6.5, "bonds": "O at 2.03, O at 2.06, O at 2.09, O at 2.19, O at 2.23, O at 2.46 Å"}, {"atom": "Hf7", "spin": 0.22, "from_the_added_atom_angstrom": 5.1, "bonds": "O at 1.95, O at 2.00, O at 2.04, O at 2.08, O at 2.25, O at 2.58 Å"}], "other_minima": [{"uncorrected_energy_over_this_in_hse06_ev": 0.65, "unpaired_electrons": 1, "carriers": "on or beside the defect"}, {"uncorrected_energy_over_this_in_hse06_ev": 1.01, "unpaired_electrons": 1, "carriers": "on or beside the defect"}], "unpaired_electrons_tried_in_either_method": [1], "starts": {"HSE06": 3, "r²SCAN": 25}, "largest_force_ev_per_angstrom": 0.043, "relaxed_positions_of_atoms_that_moved_over_0.15_angstrom": {"Hf7": [3.57, 2.43, 3.53], "Hf17": [5.96, 4.7, 9.09], "O20": [2.12, 2.1, 4.98], "O36": [8.65, 7.38, 10.42], "O74": [7.07, 5.41, 10.94], "H109": [6.68, 5.03, 0.4]}}, {"charge": "−1", "unpaired_electrons": 0, "lowest_of_the_charges_tried_at_fermi_levels": "above 4.08 eV", "formation_energy_in_hse06_ev": 4.78, "formation_energy_in_r2scan_ev": 3.85, "correction_included_in_hse06_ev": 0.08, "bonds_of_the_added_H": "Si at 1.66, Hf at 1.99 Å", "unpaired_electrons_tried_in_either_method": [0], "starts": {"HSE06": 1, "r²SCAN": 18}, "largest_force_ev_per_angstrom": 0.038, "relaxed_positions_of_atoms_that_moved_over_0.15_angstrom": {"Hf6": [1.06, 9.44, -0.19], "Hf7": [3.5, 2.69, 3.17], "Hf10": [3.51, 0.9, 0.23], "Hf13": [10.5, 7.59, 10.25], "Hf16": [1.55, 0.52, 5.74], "Hf17": [5.77, 4.77, 9.48], "O20": [2.37, 2.34, 4.92], "O23": [10.37, 0.83, 1.61], "O24": [2.81, 4.24, 1.13], "O25": [3.11, 8.38, -0.62], "O26": [11.91, 2.46, 9.58], "O29": [1.12, 7.42, 10.06], "O32": [4.97, 6.42, 8.58], "O33": [0.82, 5.82, 1.77], "O35": [7.66, 6.87, 1.83], "O36": [8.61, 7.52, 10.75], "O44": [4.81, 3.82, 7.79], "O45": [1.74, -0.65, 7.38], "O46": [10.3, 8.97, 8.88], "O48": [0.6, 8.24, 6.9], "O49": [7.63, 4.34, 2.36], "O51": [9.91, 5.58, 2.6], "O58": [7.17, 3.41, 8.78], "O59": [2.04, 4.56, 9.82], "O61": [4.11, 5.32, 10.59], "O65": [11.27, 6.06, 8.83], "O66": [4.23, 10.17, 0.72], "O68": [10.99, 5.89, 11.44], "O70": [12.36, 10.37, 9.47], "O71": [4.87, 2.06, 5.96], "O73": [11.12, 10.98, 7.14], "O74": [7.01, 5.48, 10.8], "O75": [2.08, 4.3, 3.55], "O78": [3.44, -0.14, 5.54], "O79": [6.42, 10.77, 5.16], "O80": [10.51, 9.5, 0.4], "O82": [5.68, 7.94, 0.54], "O83": [5.12, 3.67, 2.72], "O85": [4.59, 1.1, 3.57], "O90": [6.8, 5.28, 6.75], "Si93": [3.31, 3.81, 10.71], "Si101": [4.64, 8.92, -0.18], "Si102": [7.08, 7.1, 0.34], "Si103": [11.47, 9.81, 8.17], "Si107": [4.76, 0.63, 5.09], "H109": [4.51, 3.57, -0.82]}}]}